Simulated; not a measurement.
{"material": "amorphous SiO₂/largely crystalline HfO₂ with an oxide layer of 75% Sm and 25% Al", "family": "dipole layers between amorphous silica and largely crystalline hafnia", "design": {"dopant": "Sm", "codopant": "Al", "share": 25}, "added_cations_1e14_per_cm2": {"Al": 1.81, "Sm": 5.44}, "method": "Learned potentials made this structure. NEP89 quenched the two films, and PET-MAD relaxed them, and then, with every mass set to 25 u, melted the middle of the stack at 5000 K, held it at 3200 K for 4.5 ps, cooled it to 1400 K in 9 ps and then to 100 K, and relaxed it. r²SCAN in our DFT code at 500 eV (PAW, Γ point, dipole correction) then relaxed it for up to 12 steps, towards 0.12 eV/Å. Atoms tagged 0 stayed where the potentials put them, and those tagged 2 moved as one body. The undoped stacks' and crystalline oxides' values were calculated beforehand in our DFT code, with the same PAW files. A threshold shift is the vacuum step of a blank, which is the same stack with a layer of HfO₂, less this stack's. The learned potential is poor for open 4f shells, so it melted Y in place of Sm, and only the DFT relaxation tells the two apart. There Sm is trivalent, with its 4f electrons held in the core, so their levels are left out of the gap.", "check_against_measurements": "This method missed its check: for six elements, differences between mean shifts were 0.32 V off, where 0.25 was allowed and predicting no change gives 0.44. That supports a large change's direction, and not its size. The other quantities are unchecked. Measured with Al alone, in other stacks: +40 mV for each 10¹⁴/cm² (Suarez-Segovia et al., IEEE Electron Device Letters), and +0.12 V for 0.56 nm of its oxide (Zheng et al., IEEE Transactions on Electron Devices, 2022). No measured shift was compared for Sm.", "limits": "There is no silicon channel, gate metal or fixed charge, and the layer was put at the interface by hand. The potentials have no explicit long-range electrostatics. PET-MAD's energies favour large dipoles more than r²SCAN's do, so it probably exaggerates differences between layers. The slab's free faces can set its gap. The melt's height is fixed by an assumed volume for each oxide, which the added thickness mostly repeats.", "note": "This is one small glass. Its step scatters from glass to glass by 0.6 to 1.2 V, depending on the layer, so only the mean of many is a prediction. A state's shares are as our DFT code divides it among the atoms, and another division would give other shares.", "caution": "Some of these results are doubtful; see the notes after them.", "zero_of_the_shifts": "The blank only adds HfO₂ to HfO₂, which should shift nothing, yet its vacuum step lies 0.26 ± 0.05 V from that of the stack with no layer, for an unknown cause. So the zero of these shifts is unsure by about that much, and those from the blank were mostly more negative than the measured ones.", "threshold_shift_of_all_cells_V": {"mean": -0.41, "standard_error": 0.08, "cells": 128, "mean_from_the_stack_with_no_layer": -0.145}, "r2SCAN": {"vacuum_step_hafnia_less_silica_eV": 0.425, "slab_gap_eV": 3.316, "highest_filled_state_shares": {"O": 0.93, "Si": 0.0, "Hf": 0.01, "Al": 0.0, "Sm": 0.06}, "lowest_empty_state_shares": {"O": 0.67, "Si": 0.19, "Hf": 0.04, "Al": 0.0, "Sm": 0.1}, "threshold_shift_V": -1.309, "largest_force_left_eV_per_angstrom": 0.306, "dopants": {"Al": {"effective_coordination_number": 4.42, "oxygen_bond_angstrom": 1.833, "share_of_its_oxygens_on_Si": 0.0, "share_of_its_oxygens_on_Hf": 1.0}, "Sm": {"effective_coordination_number": 5.22, "oxygen_bond_angstrom": 2.329, "share_of_its_oxygens_on_Si": 0.46, "share_of_its_oxygens_on_Hf": 0.65}}, "Si_O_Si_bridges": 42, "oxygens_on_one_Si": 11, "O_O_bonds": 0}, "structure_from_the_learned_potentials": {"cell_angstrom": [10.5, 10.5, 29.0], "elements": "O Si O O O O Si O O O Si O O Si O O Si Si Si O O Si O O O Si Si O Si O O O Si O O Si Si O O Si O Si O Si O O O O Si Si O O Si O O Si O O Si O O O O O O O Si O O O Si O O O Hf O O O O O Hf O O Hf O O Hf O O O Hf O O O Hf O O O Hf O Hf O O O O O O O O O O O Hf O O Hf Hf Hf O O Hf O O Hf Hf Hf Hf Hf Hf Hf O O O Hf Hf Hf O O O O O O Hf O O O O O Al O O O Sm O Sm O O Sm Al Sm Sm O O Sm", "tags": "01001000101100110111010010110011010010011000100000010010000101110110111111221222111211221221211221211122211212222211212222212122211111112111121211111111111111111111", "positions_angstrom": [[7.891, 5.193, 6.377], [9.273, 1.811, 10.593], [6.822, 0.282, 8.107], [1.609, 0.13, 8.057], [2.173, 1.179, 10.196], [0.536, 1.276, 5.936], [8.693, 3.921, 7.041], [8.406, 7.182, 8.078], [2.948, 5.584, 14.625], [0.491, 7.145, 7.971], [8.769, 4.592, 10.146], [7.822, 1.731, 9.917], [2.058, 3.404, 5.427], [9.74, 7.282, 9.017], [9.889, 5.87, 10.168], [6.926, 8.834, 10.0], [4.563, 2.6, 8.316], [1.068, 5.902, 11.1], [3.737, 6.996, 14.409], [7.241, 4.692, 10.584], [5.439, 8.671, 7.81], [6.781, 8.366, 11.53], [3.94, 5.146, 5.288], [1.858, 6.798, 5.698], [4.784, 5.634, 10.007], [4.308, 0.776, 5.987], [5.888, 5.388, 11.207], [0.813, 7.211, 11.919], [6.03, 9.64, 8.961], [7.02, 7.79, 5.904], [5.356, 8.902, 12.119], [2.954, 9.786, 12.295], [7.302, 1.797, 8.373], [9.761, 8.521, 9.965], [4.41, 7.724, 5.543], [0.564, 7.515, 6.374], [3.624, 0.484, 13.337], [9.622, 7.086, 5.746], [4.414, 2.258, 5.238], [3.813, 1.132, 10.494], [9.653, 1.014, 11.91], [1.221, 1.483, 8.86], [6.127, 2.892, 8.413], [3.434, 6.524, 6.024], [5.37, 4.657, 12.575], [3.928, 3.719, 7.361], [5.436, 10.142, 5.63], [4.317, 1.161, 7.579], [8.194, 6.815, 6.498], [3.628, 3.622, 5.772], [8.135, 2.38, 7.089], [2.114, 5.909, 9.842], [0.884, 2.815, 6.356], [3.536, 6.479, 7.634], [10.208, 1.538, 9.323], [1.424, 10.497, 6.436], [8.848, 4.271, 8.602], [2.868, 0.084, 5.699], [5.616, 8.594, 6.193], [9.427, 3.413, 11.068], [0.703, 9.109, 6.117], [6.622, 6.768, 11.672], [4.188, 1.43, 12.061], [4.818, 10.472, 9.857], [10.112, 3.799, 6.268], [4.104, 2.6, 9.838], [3.538, 6.511, 9.329], [1.507, 2.741, 7.873], [1.334, 4.52, 11.887], [5.143, 0.444, 17.832], [3.791, 8.463, 11.789], [3.658, 7.94, 10.221], [4.791, 3.282, 18.805], [1.788, 5.875, 17.769], [10.074, 0.659, 22.232], [8.326, 10.043, 21.945], [9.987, 0.788, 20.126], [6.574, 9.721, 23.757], [8.325, 7.319, 21.753], [8.322, 2.069, 21.746], [8.393, 2.058, 19.623], [5.093, 5.913, 17.983], [6.507, 8.594, 19.323], [4.823, 8.573, 23.334], [9.909, 6.194, 20.021], [8.135, 1.157, 17.743], [1.323, 8.575, 23.338], [1.322, 4.796, 21.948], [6.682, 4.473, 16.299], [4.823, 10.044, 21.943], [8.323, 3.32, 23.332], [7.708, 3.685, 18.568], [8.324, 4.794, 21.946], [5.354, 6.787, 14.515], [8.261, 7.417, 19.622], [3.075, 2.028, 23.701], [3.078, 7.279, 23.71], [1.089, 3.785, 14.52], [6.574, 5.908, 22.237], [0.779, 1.681, 17.726], [1.588, 2.049, 15.975], [8.937, 8.926, 18.567], [4.821, 4.796, 21.946], [6.57, 7.28, 23.705], [6.572, 2.028, 23.7], [3.205, 8.06, 15.467], [2.626, 3.69, 16.627], [4.82, 7.32, 21.75], [2.978, 0.928, 20.032], [4.821, 2.07, 21.746], [10.07, 2.027, 23.704], [1.323, 10.045, 21.945], [3.073, 0.659, 22.231], [1.32, 7.322, 21.755], [10.032, 3.273, 19.757], [7.25, 9.801, 17.817], [8.325, 8.572, 23.336], [1.241, 5.396, 15.93], [3.072, 9.721, 23.758], [1.32, 2.072, 21.748], [4.822, 3.32, 23.332], [10.075, 9.719, 23.761], [10.071, 7.277, 23.714], [0.306, 4.869, 18.882], [10.073, 5.91, 22.24], [1.151, 1.855, 19.633], [1.322, 3.322, 23.334], [6.575, 0.657, 22.23], [3.072, 5.91, 22.238], [3.458, 4.687, 18.373], [0.015, 7.089, 15.988], [3.394, 5.95, 20.037], [6.678, 0.959, 20.096], [6.751, 5.145, 14.49], [4.832, 7.299, 19.514], [4.824, 1.497, 19.479], [6.572, 4.468, 23.759], [4.645, 10.344, 14.395], [8.41, 8.986, 16.05], [2.275, 0.128, 16.279], [1.947, 3.742, 19.379], [10.073, 4.468, 23.762], [3.972, 9.56, 16.746], [3.071, 4.468, 23.761], [7.904, 6.671, 14.826], [3.749, 8.514, 18.384], [0.268, 9.554, 14.022], [8.05, 6.436, 17.738], [6.752, 5.152, 18.14], [3.475, 7.246, 12.796], [5.921, 8.954, 16.489], [7.913, 8.871, 12.539], [0.247, 9.473, 15.988], [10.136, 1.721, 15.31], [8.506, 3.006, 16.509], [10.211, 4.413, 16.953], [6.657, 6.043, 19.98], [6.623, 8.686, 14.536], [8.768, 7.208, 16.288], [2.93, 3.85, 13.2], [9.972, 2.781, 13.439], [8.204, 3.725, 14.209], [2.644, 1.669, 13.975], [10.168, 9.12, 12.104]]}, "structure_after_r2SCAN": {"cell_angstrom": [10.5, 10.5, 29.0], "elements": "O Si O O O O Si O O O Si O O Si O O Si Si Si O O Si O O O Si Si O Si O O O Si O O Si Si O O Si O Si O Si O O O O Si Si O O Si O O Si O O Si O O O O O O O Si O O O Si O O O Hf O O O O O Hf O O Hf O O Hf O O O Hf O O O Hf O O O Hf O Hf O O O O O O O O O O O Hf O O Hf Hf Hf O O Hf O O Hf Hf Hf Hf Hf Hf Hf O O O Hf Hf Hf O O O O O O Hf O O O O O Al O O O Sm O Sm O O Sm Al Sm Sm O O Sm", "tags": "01001000101100110111010010110011010010011000100000010010000101110110111111221222111211221221211221211122211212222211212222212122211111112111121211111111111111111111", "positions_angstrom": [[7.891, 5.193, 6.377], [9.27, 1.745, 10.529], [6.822, 0.282, 8.107], [1.609, 0.13, 8.057], [2.162, 1.187, 10.19], [0.536, 1.276, 5.936], [8.693, 3.921, 7.041], [8.406, 7.182, 8.078], [2.813, 5.539, 14.517], [0.491, 7.145, 7.971], [8.77, 4.579, 10.138], [7.798, 1.693, 9.911], [2.058, 3.404, 5.427], [9.74, 7.282, 9.017], [9.897, 5.838, 10.153], [6.933, 8.816, 9.962], [4.563, 2.6, 8.316], [1.044, 5.815, 11.082], [3.654, 6.897, 14.285], [7.242, 4.691, 10.546], [5.439, 8.671, 7.81], [6.765, 8.347, 11.487], [3.94, 5.146, 5.288], [1.858, 6.798, 5.698], [4.774, 5.607, 9.944], [4.308, 0.776, 5.987], [5.873, 5.366, 11.147], [0.81, 7.057, 11.998], [6.03, 9.64, 8.961], [7.02, 7.79, 5.904], [5.307, 8.878, 12.022], [2.876, 9.692, 12.233], [7.302, 1.797, 8.373], [9.771, 8.484, 9.992], [4.41, 7.724, 5.543], [0.564, 7.515, 6.374], [3.531, 0.386, 13.276], [9.622, 7.086, 5.746], [4.414, 2.258, 5.238], [3.802, 1.112, 10.471], [9.673, 0.932, 11.816], [1.221, 1.483, 8.86], [6.127, 2.892, 8.413], [3.434, 6.524, 6.024], [5.349, 4.583, 12.47], [3.928, 3.719, 7.361], [5.436, 10.142, 5.63], [4.317, 1.161, 7.579], [8.194, 6.815, 6.498], [3.628, 3.622, 5.772], [8.135, 2.38, 7.089], [2.103, 5.875, 9.83], [0.884, 2.815, 6.356], [3.536, 6.479, 7.634], [10.186, 1.519, 9.236], [1.424, 10.497, 6.436], [8.848, 4.271, 8.602], [2.868, 0.084, 5.699], [5.616, 8.594, 6.193], [9.412, 3.352, 10.981], [0.703, 9.109, 6.117], [6.572, 6.752, 11.624], [4.145, 1.361, 12.04], [4.808, 10.465, 9.83], [10.112, 3.799, 6.268], [4.1, 2.589, 9.836], [3.516, 6.485, 9.311], [1.507, 2.741, 7.873], [1.274, 4.38, 11.777], [5.063, 0.308, 17.673], [3.76, 8.405, 11.707], [3.625, 7.933, 10.132], [4.849, 3.168, 18.655], [1.78, 5.686, 17.561], [9.994, 0.413, 21.99], [8.246, 9.797, 21.703], [9.935, 0.571, 19.882], [6.494, 9.475, 23.515], [8.245, 7.074, 21.511], [8.241, 1.824, 21.504], [8.365, 1.852, 19.412], [4.998, 5.79, 17.768], [6.41, 8.375, 19.245], [4.743, 8.328, 23.092], [9.835, 5.985, 19.799], [8.178, 0.889, 17.513], [1.242, 8.329, 23.096], [1.242, 4.551, 21.706], [6.54, 4.338, 16.142], [4.743, 9.798, 21.701], [8.242, 3.075, 23.09], [7.611, 3.478, 18.411], [8.244, 4.549, 21.704], [5.242, 6.623, 14.413], [8.187, 7.196, 19.406], [2.994, 1.782, 23.46], [2.998, 7.034, 23.468], [1.089, 3.703, 14.454], [6.493, 5.662, 21.995], [0.608, 1.436, 17.524], [1.57, 1.96, 15.834], [8.838, 8.752, 18.388], [4.741, 4.55, 21.704], [6.49, 7.034, 23.463], [6.492, 1.783, 23.458], [3.179, 8.038, 15.27], [2.789, 3.407, 16.442], [4.739, 7.075, 21.508], [2.924, 0.732, 19.78], [4.741, 1.824, 21.504], [9.99, 1.781, 23.463], [1.242, 9.799, 21.703], [2.993, 0.413, 21.989], [1.24, 7.077, 21.514], [9.994, 3.079, 19.54], [6.996, 9.65, 17.782], [8.244, 8.327, 23.094], [1.077, 5.384, 15.77], [2.992, 9.475, 23.516], [1.24, 1.826, 21.506], [4.742, 3.075, 23.09], [9.995, 9.474, 23.519], [9.99, 7.032, 23.472], [0.332, 4.684, 18.73], [9.992, 5.665, 21.998], [1.11, 1.655, 19.422], [1.241, 3.077, 23.092], [6.495, 0.412, 21.988], [2.992, 5.665, 21.996], [3.452, 4.474, 18.12], [-0.175, 6.882, 15.858], [3.3, 5.715, 19.814], [6.632, 0.7, 19.804], [6.675, 5.059, 14.36], [4.704, 7.105, 19.335], [4.765, 1.384, 19.317], [6.492, 4.223, 23.518], [4.603, 10.318, 14.303], [8.137, 8.881, 15.995], [2.258, 0.094, 16.207], [1.949, 3.488, 19.125], [9.992, 4.222, 23.52], [3.789, 9.403, 16.712], [2.991, 4.223, 23.52], [7.802, 6.592, 14.66], [3.554, 8.376, 18.348], [-0.014, 9.501, 14.322], [7.929, 6.251, 17.543], [6.633, 4.964, 17.997], [3.468, 7.144, 12.653], [5.71, 8.73, 16.499], [7.868, 8.863, 12.498], [-0.282, 9.93, 16.393], [10.052, 1.634, 15.182], [8.417, 2.893, 16.335], [10.228, 4.226, 16.836], [6.572, 5.807, 19.756], [6.421, 8.647, 14.456], [8.62, 7.131, 16.138], [2.961, 3.74, 13.112], [9.969, 2.769, 13.293], [8.126, 3.694, 14.034], [2.468, 1.51, 13.839], [10.212, 9.06, 12.314]]}, "notes_on_the_results": {"known_limit": "Where our DFT code holds a lanthanide's 4f shell in the core, it uses pslibrary's PAW files with an added f projector. That projector was set by agreement with VASP, so a repeat in VASP isn't wholly independent. "}, "run_times": ["melt and quench of 2 cells with the learned potential PET-MAD, 64 runs (164 atoms): 2,030 to 4,439 s each on 4 vCPUs (AMD EPYC, Intel Xeon).", "r²SCAN relaxation in our DFT code, 128 runs (164 atoms): 111 to 1,265 s each on 16 vCPUs (AMD EPYC, Intel Xeon).", "HSE06 single point in our DFT code, 4 runs (164 atoms): 467 to 897 s each on 16 vCPUs (AMD EPYC, Intel Xeon)."]}